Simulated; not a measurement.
{"formula": "Tl3Sc2CrTe6", "space_group": "C2/m", "property": "plasma frequency and Fermi velocity", "method": {"name": "r²SCAN+rVV10", "program": "The DFT code and BoltzTraP2 26.3.1", "known_error": "In our tests on 28 metals, its plasma frequencies missed the measured ones by 13% in the median and were mostly too high, most of all in the magnets Fe and FeSn, at 1.7 and 2.6 times the measured."}, "notes": ["BoltzTraP2 interpolated the bands from 1208 irreducible k-points. The sums over the Fermi surface are at 300 K, without spin–orbit coupling. The plasma frequency is Drude's, unscreened. All electrons are taken to have one mean free path λ, which isn't calculated. Correlations that make electrons heavier are left out.", "These are the figures of the magnetic order that is given, and can change much with that order.", "The remaining notes are on the crystal's structure and ground state.", "r²SCAN+rVV10 can give a metal moments that are too large, or that the real one lacks, and can choose the wrong order."], "caution": "Some of these results are doubtful; see the notes after them.", "values": {"plasma_frequency_eV": 1.06, "rms_fermi_velocity_1e5_m_per_s": 3.3, "resistivity_times_mean_free_path_1e-16_ohm_m2": 173, "lowest_plasma_frequency_eV": 0.8, "highest_plasma_frequency_eV": 1.35, "resistivity_times_mean_free_path_along_best_axis_1e-16_ohm_m2": 99.2, "resistivity_times_mean_free_path_along_worst_axis_1e-16_ohm_m2": 323, "spin_polarisation_of_current_percent": 17}, "structure": {"cell": {"a": 7.241, "b": 12.54, "c": 8.333, "beta": 106.86}, "sites": [["Tl", "2a", 0, 0, 0], ["Tl", "4g", 0, 0.326, 0], ["Sc", "4h", 0, 0.1656, 0.5], ["Cr", "2d", 0, 0.5, 0.5], ["Te", "4i", 0.2476, 0, 0.7046], ["Te", "8j", 0.2253, 0.3399, 0.6973]], "relaxed_in": "r²SCAN+rVV10", "starting_structure": "a calculated one from the Alexandria database"}, "ground_state": {"method": "r²SCAN+rVV10", "program": "dft", "energy_above_hull_meV_per_atom": 23, "magnetic_order": "ferromagnetic"}, "notes_on_the_results": {"notes": ["The plasma frequency is 1.35 eV at 14° from c, 0.94 at 14° from the normal to the bc plane and 0.80 along b, with a root mean square of 1.06.", "The resistivity times λ is 99.2 × 10⁻¹⁶ Ω m² at 7° from [10−1], 238 at 16° from [101] and 323 along b, with a harmonic mean of 173.", "The mean plasma frequency is 0.81 eV for the majority spin and 0.68 eV for the minority spin, which add in squares. In these sums the two spins have 0.11 and 0.01 states per eV and atom, with root-mean-square velocities of 2.67 and 6.59 × 10⁵ m/s. With one relaxation time, the current's spin polarisation is 17%, in favour of the majority spin.", "In this method it has few carriers, whose number rests on a slight overlap of the bands, so these figures are only rough.", "The remaining notes are on the crystal's structure and ground state.", "Spin–orbit coupling takes the ground state's density of states at the Fermi level from 0.11 to 0.13 per eV per atom."]}, "run_times": {"this_property": ["r²SCAN+rVV10 single point with band energies, 8 runs (12 atoms, 288 k-points, spin-polarised): from 65 s (bands at 320 k-points) to 2.1 min (bands at 604 k-points) on 16 vCPUs, summing to 12 min.", "BoltzTraP2, band interpolation and Boltzmann transport, 4 runs (12 atoms, 4 bands): from 4 s (63 irreducible k-points) to 8 s (1,208 irreducible k-points) on 4 vCPUs (AMD EPYC), summing to 20 s.", "Together these used 3.2 vCPU-hours."]}}